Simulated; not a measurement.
{"formula": "GeTe", "space_group": "R3m", "property": "point defect", "of": {"defect": "Mg on Ge's site"}, "method": {"name": "r²SCAN+rVV10 supercell at one k-point, searched from several starting structures in PBEsol, corrected for its size, and set against HSE06's band edges, with the energies of the states that are stable or nearly so from a larger supercell of 100 atoms", "program": "VASP 6.6.1, with our DFT code for the band edges and the permittivity, and pydefect 0.10.1 for the correction", "known_error": "This sort of defect wasn't checked systematically, but donors' levels deeper than 0.1 eV were 0.4 eV from measured ones on average, and anion vacancies' 0.6 eV; formation energies were 0.5 eV off for Schottky and Frenkel pairs, nearly all in halides, and a like calculation of neutral oxygen vacancies was 0.8 eV off; those tests had no larger supercell. This method failed a later check on impurities in Ge, which was that check's only host with a gap under 1 eV. It missed 7 of 21 measured levels, and we allowed at most a fifth. With each missed one put at a band edge, it was off by 24% of the gap on average, and a guess of mid-gap by 23%. That leaves out 9 more, which it hadn't settled or hadn't been run for."}, "notes": ["Charges from +2 to −2 were calculated, in a supercell of 50 atoms whose images lie 10.8 Å apart. There, at one mean-value k-point, away from Γ, VASP relaxed 26 defect structures with PBEsol, and then, with r²SCAN+rVV10, the best at each charge that the defect held. A relaxation stops, often at its first step in the second functional, once it is predicted to gain under 4 meV more in the first or 8 meV in the second, and that gain is counted. One that runs out of steps may have up to 50 meV left. The size correction (after Kumagai and Oba) uses a static permittivity of 39 to 104 by axis.", "The remaining notes are on the crystal's structure and ground state.", "A real form can lie above another if it is made at high pressure or temperature. DFT can also misrank two forms, as r²SCAN puts rutile above anatase, and hcp Co above bcc.", "Without spin–orbit coupling, a narrow gap in r²SCAN+rVV10 of a compound of Sb, Te, Hg or Tl can be too wide as well as too narrow."], "caution": "Some of these results are doubtful; see the notes after them.", "structure": {"cell": {"a": 4.172, "c": 10.81}, "sites": [["Ge", "3a", 0, 0, 0], ["Te", "3a", 0, 0, 0.4677]], "relaxed_in": "r²SCAN+rVV10", "starting_structure": "a calculated one from the Materials Project"}, "values": {"host_band_gap_eV": 0.73, "stable_charges": [0], "transition_levels": [], "formation_energy_with_fermi_level_at_valence_band_top_eV": {"0": 0.36, "-2": 2.39}, "formation_energy_with_fermi_level_in_mid_gap_eV": 0.36, "growth_for_these_energies": {"favours_the_defect": "most", "chemical_potentials_from_elements_at_0_K_eV": {"Mg": -1.97, "Ge": 0.0}, "in_equilibrium_with": ["solid MgTe from the Materials Project"]}}, "ground_state": {"method": "r²SCAN+rVV10", "program": "our DFT code", "energy_above_hull_meV_per_atom": 24, "magnetic_order": "none"}, "notes_on_the_results": {"notes": ["Aligned by the mean electrostatic potential, HSE06's valence-band top lies 0.09 eV below r²SCAN+rVV10's, and its conduction-band bottom 0.12 eV above r²SCAN+rVV10's, whose gap is 0.52 eV with the supercell's settings. These values leave out spin–orbit coupling, which narrows the ground state's gap by 0.08 eV. Unless it is said below, a deep level stays put while those edges move, so its depth changes by that edge's shift.", "With r²SCAN+rVV10, VASP also relaxed the states that are stable or nearly so in a larger supercell, of 100 atoms whose images lie 14.0 Å apart, and corrected them likewise. That changed their energies by −0.08 eV at 0. The results include those changes, while the structures and any other state's energy are the first cell's. Counting from the valence-band top, the first cell alone gave no level in the gap.", "The defect is neutral at every Fermi level, with no level in the gap. No negative state was found to be stable in the gap (though the crossing (0/−2) lies only 0.29 eV inside the conduction band).", "At a charge of 0, it has 6 Te at 2.87 to 3.11 Å, where Ge had 6 Te at 2.81 to 3.23 Å.", "At a charge of −2, where it isn't stable, the last carriers may be the band's own, which only so small a cell holds near the defect. An electron that might trap itself beside it wasn't sought. Only the nearest neighbours are listed, so longer bonds may be left out.", "The functionals r²SCAN+rVV10, HSE06 and DD-RSH-CAM agree that this defect stays neutral, with no donor or acceptor level. These results aren't independent: each hybrid starts from r²SCAN+rVV10's structures and spins and tries no other charge, and r²SCAN+rVV10 takes HSE06's band edges.", "Across a series of dopants on Ge's site in this crystal, r²SCAN+rVV10 and HSE06 agree on the trend of the levels that both give as values. Among 13 dopants, 33 pairs of those levels have the same charges and lie at least 5% of the gap apart in some functional, and both put 33 of these pairs in the same order. That leaves out any level that one of them doesn't settle, on which they may agree less. On whether a dopant can turn positive, negative, both or neither anywhere in the gap, they agree for 17 of the 21 whose stable charges both give. DD-RSH-CAM has too few of those levels to be compared.", "The remaining notes are on the crystal's structure and ground state.", "The crystal lies 24 meV per atom above another structure of this formula, one from Alexandria in space group R-3m, whose strongest bonds, judged by their lengths, form layers."]}, "run_times": {"this_property": ["Our DFT code, r²SCAN single point, 2 runs (2 atoms): 4 s (9×9×9 k-mesh) and 7 s (196 k-points) on 4 vCPUs (Intel Xeon).", "Our DFT code, r²SCAN single point with band energies, 4 runs (2 atoms): from 4 s (432 k-points, bands at 45 k-points) to 12 s (432 k-points, bands at 249 k-points) on 4 vCPUs, summing to 24 s.", "Our DFT code, HSE06 single point with band energies (2 atoms, 7×7×7 k-mesh, bands at 8 k-points): 24 s on 16 vCPUs (AMD EPYC).", "Our DFT code, r²SCAN DFPT Γ-point phonons, permittivity and Born charges with their ground state (2 atoms, 9×9×9 k-mesh, 18×18×18 k-mesh for the density and further k-points of its own for the field's response): 2.0 min on 4 vCPUs (AMD EPYC).", "pydefect, finite-size charge corrections, 24 runs: 1 to 2 s each on 4 vCPUs, summing to 44 s.", "Its runs, timed or not, include those on the perfect crystal, and any on an element, but not those behind its hull of competing phases."]}}